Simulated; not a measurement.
{"material": "Fddd TiSi₂(111) on P6₃mc MoN(10-11)", "family": "joints between two conductors", "design": {"substrate": "MoN", "film": "TiSi2", "fit": 1}, "method": "One abrupt interface between two stoichiometric slabs in vacuum, at 0 K, with the film strained to the substrate. Indices are on the axes of each space group's standard setting. Each crystal was relaxed beforehand in r²SCAN+rVV10 in VASP. The learned potential PET-MAD ranked its faces and endings, and with D3 chose the arrangement, and but for magnetic metals and some other magnets set the film's thinning and inner displacements and each slab's far face, which DFT holds as they are. r²SCAN+rVV10 in our DFT code (PAW, 480 eV, dipole correction) relaxed up to 6 Å on each side of the interface, and the same atoms of each slab alone, for up to three pairs of endings. The values are those of the pair with the highest work of separation less the cost of its two cuts, which is the potential's less what the bare slabs gain in DFT.", "check_against_measurements": {"summary": "The works were compared with published values for 30 pairs. The 6 pairs of solid elements, whose values rest on estimated surface energies, were 0.27 J/m² off (root mean square), but the 24 of a metal on a carbide, nitride or boride, mostly measured as liquid drops and then raised by 28% (the median by which the solid metals' calculated surface energies exceed their liquids' measured surface tensions), were 1.3 J/m² too high on average, and their differences hardly beat predicting none (1.15 against 1.26 J/m²). The work functions of 41 faces, nearly all of elements, were 0.31 eV off, and 0.11 eV too low on average. Works between other compounds, and the distance, are unchecked. About a fifth of the library was added after this comparison: most of its magnets, ordered alloys and semimetals, every crystal of over 24 atoms, and those with Pr, Nd or a noble gas.", "properties": {"work of separation": {"bar": "missed, with an error in a change of 1.18 J/m², against a bar of 0.45 and 1.44 for predicting no change", "least_change_taken_as_resolved": "1.45 J/m²"}, "contact potential": {"bar": "missed, with an error in a change of 0.41 eV, against a bar of 0.30 and 0.82 for predicting no change", "least_change_taken_as_resolved": "0.45 eV"}}}, "warnings": ["Nothing tests how far the two crystals would react in time, or whether this interface could be grown. Other faces, endings or oxygen contents can give very different values."], "substrate": {"formula": "MoN", "space_group": "P6_3mc", "lattice_lengths_A": [5.733, 5.733, 5.637], "face": "(10-11)", "cells_in_the_ending": 1, "outer_planes_before_relaxing": "N₂, Mo₄N at 0.5 Å, N at 0.7 Å, Mo₄N₂ at 2.1 Å", "on_the_relaxed_bare_face": "each element's outermost atom lies at a depth of 0.0 Å for N and 0.5 Å for Mo", "bare_work_function_eV": 3.85}, "film": {"formula": "TiSi2", "space_group": "Fddd", "lattice_lengths_A": [4.777, 8.226, 8.508], "face": "(111)", "cells_in_the_ending": 1, "outer_planes_before_relaxing": "Si, Si at 0.9 Å, Ti at 1.3 Å, Ti at 2.2 Å (the cut goes through a plane of Si₂, and leaves it partly filled, with Si)", "on_the_relaxed_bare_face": "each element's outermost atom lies at a depth of 0.0 Å for Si and 1.0 Å for Ti", "note": "The lattice lengths are the unstrained crystal's, and the bare levels the strained film's.", "bare_work_function_eV": 4.57}, "fit": "4 cells of TiSi₂(111) on 2 of MoN(10-11), with [01-1] along [1-210], in 86.1 Å² and 224 atoms; the film is strained by −0.5% and −3.7% in the plane and +1.3% along its normal", "values": {"work_of_separation_J_per_m2": 2.77, "shortest_distance_across_A": 1.74, "contact_potential_eV": 0.72}, "standard_errors": {}, "definitions": {"work_of_separation_J_per_m2": "The energy to part the interface into two relaxed slabs, with the film still strained.", "shortest_distance_across_A": "The shortest distance between an atom of the substrate and one of the film.", "contact_potential_eV": "The film's work function less the substrate's, on the bare faces that join."}, "search": ["the learned potential PET-MAD, with D3's dispersion, relaxed 32 placings, and has a work of separation of 3.16 J/m² for this one", "MoN ends, before relaxing and in one cell of its face, in N₂, Mo₄N at 0.5 Å, N at 0.7 Å, Mo₄N₂ at 2.1 Å", "TiSi₂ ends, before relaxing and in one cell of its face, in Si, Si at 0.9 Å, Ti at 1.3 Å, Ti at 2.2 Å (the cut goes through a plane of Si₂, and leaves it partly filled, with Si)"], "other_endings": [], "bonding": "shortest distance across 1.74 Å (Si–N, the film's atom first); contacts within 1.17 times their covalent radii and 0.7 Å of both atoms' shortest: Si–N 9.3 per nm² at 1.74–1.94 Å, Si–Mo 4.6 per nm² at 2.57–2.58 Å, Ti–Mo 8.1 per nm² at 3.01–3.58 Å", "structure": {"cell_A": [[5.733, 0.0, 0.0], [0.0, 15.024, 0.0], [0.0, 0.0, 43.2]], "symbols": "N N Mo Mo Mo Mo N N N N Mo Mo Mo Mo N N N N Mo Mo Mo Mo N N N N Mo Mo Mo Mo N N N N Mo Mo Mo Mo N N N N Mo Mo Mo Mo N N N N Mo Mo Mo Mo N N N N Mo Mo Mo Mo N N N N Mo Mo Mo Mo N N N N Mo Mo Mo Mo N N N N Mo Mo Mo Mo N N N N Mo Mo Mo Mo N N N N Mo Mo Mo Mo N N N N Mo Mo Mo Mo N N N N Mo Mo Mo Mo N N N N Mo Mo Mo Mo N N Si Si Ti Ti Si Si Si Si Ti Ti Si Si Si Si Ti Ti Si Si Si Si Ti Ti Si Si Si Si Ti Ti Si Si Si Si Ti Ti Si Si Si Si Ti Ti Si Si Si Si Ti Ti Si Si Si Si Ti Ti Si Si Si Si Ti Ti Si Si Si Si Ti Ti Si Si Si Si Ti Ti Si Si Si Si Ti Ti Si Si Si Si Ti Ti Si Si Si Si Ti Ti Si Si Si Si Ti Ti Si Si", "substrate_atoms": 128, "positions_from_the_learned_potential_A": [[4.3, 6.75, 7.11], [1.43, 6.75, 7.11], [2.86, 5.33, 7.54], [1.43, 1.41, 7.54], [4.31, 1.41, 7.54], [0.0, 5.32, 7.55], [4.3, 3.57, 7.6], [1.43, 3.57, 7.6], [2.86, 0.86, 8.97], [0.0, 0.84, 8.99], [5.73, 2.97, 9.05], [1.4, 6.71, 9.22], [4.34, 6.71, 9.22], [2.87, 2.97, 9.05], [2.87, 5.15, 9.56], [5.73, 5.11, 9.61], [4.3, 2.62, 10.74], [1.43, 2.66, 10.73], [2.81, 1.06, 11.19], [4.22, 4.77, 11.22], [1.51, 4.78, 11.22], [0.03, 1.07, 11.2], [1.43, 6.95, 11.4], [4.3, 6.91, 11.41], [5.73, 4.23, 12.63], [2.87, 4.1, 12.75], [2.87, 6.26, 12.86], [1.32, 2.55, 12.91], [4.42, 2.55, 12.91], [5.73, 6.33, 12.99], [2.87, 1.02, 13.25], [5.73, 0.89, 13.37], [1.43, 5.87, 14.49], [4.3, 5.87, 14.49], [5.73, 4.21, 14.85], [4.18, 0.53, 14.88], [1.55, 0.53, 14.88], [2.87, 4.33, 14.93], [1.43, 2.66, 15.11], [4.3, 2.66, 15.11], [2.86, 7.43, 16.37], [0.0, 7.34, 16.43], [2.85, 2.02, 16.58], [4.22, 5.75, 16.61], [1.51, 5.75, 16.61], [0.02, 2.03, 16.59], [0.0, 4.2, 17.03], [2.87, 4.14, 17.1], [1.44, 1.66, 18.18], [4.3, 1.67, 18.15], [2.89, 7.59, 18.58], [1.37, 3.83, 18.69], [4.37, 3.82, 18.68], [2.88, 0.06, 18.59], [4.3, 5.94, 18.83], [1.43, 5.94, 18.84], [2.86, 3.2, 20.11], [0.01, 3.12, 20.19], [0.01, 5.31, 20.36], [4.22, 1.5, 20.28], [1.52, 1.48, 20.29], [2.85, 5.34, 20.35], [5.72, 0.04, 20.58], [5.71, 7.44, 20.59], [1.43, 14.26, 7.11], [4.3, 14.26, 7.11], [5.73, 12.84, 7.54], [4.29, 8.92, 7.54], [1.44, 8.92, 7.54], [2.87, 12.83, 7.55], [1.43, 11.08, 7.6], [4.3, 11.08, 7.6], [5.73, 8.38, 8.97], [2.87, 8.35, 8.99], [2.86, 10.48, 9.05], [4.26, 14.22, 9.22], [1.47, 14.22, 9.22], [0.0, 10.49, 9.05], [0.0, 12.66, 9.56], [2.87, 12.62, 9.61], [1.43, 10.14, 10.74], [4.3, 10.18, 10.73], [5.68, 8.57, 11.19], [1.35, 12.28, 11.22], [4.38, 12.29, 11.22], [2.9, 8.58, 11.2], [4.3, 14.46, 11.4], [1.43, 14.42, 11.41], [2.87, 11.74, 12.63], [0.0, 11.61, 12.75], [5.73, 13.78, 12.86], [4.18, 10.06, 12.91], [1.55, 10.06, 12.91], [2.87, 13.84, 12.99], [0.0, 8.53, 13.25], [2.87, 8.4, 13.37], [4.3, 13.38, 14.49], [1.43, 13.38, 14.49], [2.87, 11.72, 14.85], [1.32, 8.04, 14.88], [4.42, 8.04, 14.88], [5.73, 11.84, 14.93], [4.3, 10.17, 15.11], [1.43, 10.17, 15.11], [0.0, 14.94, 16.35], [2.87, 14.86, 16.44], [0.03, 9.53, 16.58], [1.36, 13.26, 16.61], [4.38, 13.27, 16.61], [2.83, 9.54, 16.6], [2.86, 11.72, 17.04], [0.01, 11.65, 17.1], [4.29, 9.2, 18.14], [1.43, 9.17, 18.19], [5.71, 0.08, 18.54], [4.24, 11.34, 18.69], [1.49, 11.34, 18.7], [5.7, 7.59, 18.56], [1.43, 13.45, 18.84], [4.3, 13.45, 18.83], [0.0, 10.71, 20.15], [2.86, 10.64, 20.17], [2.86, 12.84, 20.37], [1.34, 9.0, 20.29], [4.37, 9.01, 20.28], [0.01, 12.85, 20.35], [2.87, 7.56, 20.66], [2.88, 14.98, 20.68], [2.31, 1.28, 36.09], [2.88, 4.88, 35.56], [1.04, 3.36, 35.14], [4.0, 2.66, 34.37], [4.88, 4.97, 33.75], [2.11, 4.2, 33.04], [0.19, 2.7, 32.7], [3.18, 1.94, 31.77], [4.05, 4.24, 31.41], [1.26, 3.49, 30.54], [5.03, 2.02, 30.17], [5.08, 5.02, 29.27], [3.21, 3.49, 28.94], [0.39, 2.74, 28.04], [4.16, 1.28, 27.68], [4.24, 4.28, 26.8], [2.24, 2.83, 26.43], [5.25, 2.09, 25.53], [0.4, 4.32, 25.11], [3.38, 3.57, 24.42], [4.32, 5.87, 23.83], [4.38, 1.44, 23.21], [5.65, 3.36, 22.06], [3.02, 3.32, 21.99], [5.17, 5.04, 36.09], [0.02, 8.63, 35.56], [3.9, 7.12, 35.14], [1.13, 6.41, 34.37], [2.01, 8.73, 33.75], [4.98, 7.95, 33.04], [3.06, 6.46, 32.7], [0.32, 5.7, 31.77], [1.18, 7.99, 31.41], [4.13, 7.24, 30.54], [2.16, 5.78, 30.17], [2.22, 8.78, 29.27], [0.34, 7.25, 28.94], [3.26, 6.49, 28.04], [1.29, 5.03, 27.68], [1.38, 8.04, 26.82], [5.12, 6.57, 26.48], [2.38, 5.79, 25.5], [3.3, 8.05, 25.2], [0.55, 7.31, 24.56], [1.43, 9.58, 23.76], [1.52, 5.1, 23.04], [2.66, 7.31, 22.42], [0.24, 7.18, 22.28], [2.31, 8.79, 36.09], [2.88, 12.39, 35.56], [1.04, 10.87, 35.14], [4.0, 10.17, 34.37], [4.88, 12.49, 33.75], [2.11, 11.71, 33.04], [0.19, 10.21, 32.7], [3.18, 9.45, 31.77], [4.05, 11.75, 31.41], [1.26, 11.0, 30.54], [5.03, 9.54, 30.17], [5.08, 12.53, 29.27], [3.21, 11.01, 28.94], [0.39, 10.25, 28.04], [4.16, 8.79, 27.68], [4.24, 11.79, 26.8], [2.24, 10.34, 26.43], [5.25, 9.6, 25.54], [0.4, 11.83, 25.12], [3.37, 11.08, 24.43], [4.32, 13.37, 23.82], [4.41, 8.96, 23.22], [5.63, 10.89, 22.04], [3.02, 10.82, 22.01], [5.17, 12.55, 36.09], [0.02, 1.12, 35.56], [3.9, 14.63, 35.14], [1.13, 13.92, 34.37], [2.01, 1.22, 33.75], [4.98, 0.44, 33.04], [3.06, 13.97, 32.7], [0.32, 13.21, 31.77], [1.18, 0.48, 31.41], [4.13, 14.76, 30.54], [2.16, 13.29, 30.17], [2.22, 1.27, 29.27], [0.34, 14.76, 28.94], [3.26, 14.01, 28.04], [1.29, 12.54, 27.68], [1.38, 0.53, 26.82], [5.12, 14.08, 26.48], [2.37, 13.3, 25.5], [3.3, 0.54, 25.21], [0.54, 14.81, 24.55], [1.44, 2.06, 23.76], [1.5, 12.61, 23.05], [2.65, 14.8, 22.45], [0.23, 14.7, 22.26]], "relaxed_positions_A": [[4.3, 6.75, 7.11], [1.43, 6.75, 7.11], [2.86, 5.33, 7.54], [1.43, 1.41, 7.54], [4.31, 1.41, 7.54], [0.0, 5.32, 7.55], [4.3, 3.57, 7.6], [1.43, 3.57, 7.6], [2.86, 0.86, 8.97], [0.0, 0.84, 8.99], [5.73, 2.97, 9.05], [1.4, 6.71, 9.22], [4.34, 6.71, 9.22], [2.87, 2.97, 9.05], [2.87, 5.15, 9.56], [5.73, 5.11, 9.61], [4.3, 2.62, 10.74], [1.43, 2.66, 10.73], [2.81, 1.06, 11.19], [4.22, 4.77, 11.22], [1.51, 4.78, 11.22], [0.03, 1.07, 11.2], [1.43, 6.95, 11.4], [4.3, 6.91, 11.41], [5.73, 4.23, 12.63], [2.87, 4.1, 12.75], [2.87, 6.26, 12.86], [1.32, 2.55, 12.91], [4.42, 2.55, 12.91], [5.73, 6.33, 12.99], [2.87, 1.02, 13.25], [5.73, 0.89, 13.37], [1.43, 5.87, 14.49], [4.3, 5.87, 14.49], [5.73, 4.21, 14.85], [4.18, 0.53, 14.88], [1.55, 0.53, 14.88], [2.87, 4.33, 14.93], [1.43, 2.66, 15.11], [4.3, 2.66, 15.11], [2.87, 7.46, 16.37], [-0.0, 7.37, 16.43], [2.9, 2.03, 16.59], [4.19, 5.79, 16.62], [1.54, 5.79, 16.62], [-0.04, 2.05, 16.62], [0.01, 4.26, 17.02], [2.87, 4.17, 17.11], [1.43, 1.73, 18.17], [4.31, 1.65, 18.18], [2.93, 7.6, 18.6], [1.36, 3.88, 18.71], [4.4, 3.86, 18.67], [2.82, 0.1, 18.61], [4.3, 5.96, 18.82], [1.43, 5.99, 18.85], [2.89, 3.27, 20.14], [0.01, 3.17, 20.23], [0.01, 5.37, 20.37], [4.21, 1.53, 20.27], [1.53, 1.55, 20.28], [2.84, 5.38, 20.37], [5.74, 0.11, 20.59], [5.71, 7.5, 20.61], [1.43, 14.26, 7.11], [4.3, 14.26, 7.11], [5.73, 12.84, 7.54], [4.29, 8.92, 7.54], [1.44, 8.92, 7.54], [2.87, 12.83, 7.55], [1.43, 11.08, 7.6], [4.3, 11.08, 7.6], [5.73, 8.38, 8.97], [2.87, 8.35, 8.99], [2.86, 10.48, 9.05], [4.26, 14.22, 9.22], [1.47, 14.22, 9.22], [0.0, 10.49, 9.05], [0.0, 12.66, 9.56], [2.87, 12.62, 9.61], [1.43, 10.14, 10.74], [4.3, 10.18, 10.73], [5.68, 8.57, 11.19], [1.35, 12.28, 11.22], [4.38, 12.29, 11.22], [2.9, 8.58, 11.2], [4.3, 14.46, 11.4], [1.43, 14.42, 11.41], [2.87, 11.74, 12.63], [0.0, 11.61, 12.75], [5.73, 13.78, 12.86], [4.18, 10.06, 12.91], [1.55, 10.06, 12.91], [2.87, 13.84, 12.99], [0.0, 8.53, 13.25], [2.87, 8.4, 13.37], [4.3, 13.38, 14.49], [1.43, 13.38, 14.49], [2.87, 11.72, 14.85], [1.32, 8.04, 14.88], [4.42, 8.04, 14.88], [5.73, 11.84, 14.93], [4.3, 10.17, 15.11], [1.43, 10.17, 15.11], [-0.0, 14.98, 16.34], [2.86, 14.88, 16.45], [0.03, 9.54, 16.58], [1.32, 13.31, 16.62], [4.41, 13.3, 16.63], [2.83, 9.56, 16.62], [2.86, 11.76, 17.03], [0.01, 11.69, 17.11], [4.29, 9.23, 18.15], [1.43, 9.18, 18.19], [5.8, 0.08, 18.56], [4.22, 11.38, 18.68], [1.51, 11.38, 18.71], [5.66, 7.61, 18.58], [1.45, 13.47, 18.85], [4.31, 13.52, 18.83], [-0.0, 10.78, 20.19], [2.87, 10.69, 20.2], [2.87, 12.88, 20.38], [1.35, 9.05, 20.27], [4.38, 9.04, 20.28], [0.02, 12.88, 20.37], [2.89, 7.63, 20.67], [2.88, 15.02, 20.69], [2.3, 1.39, 36.23], [2.88, 4.98, 35.69], [1.04, 3.47, 35.27], [4.0, 2.76, 34.51], [4.88, 5.08, 33.88], [2.11, 4.3, 33.17], [0.19, 2.81, 32.83], [3.18, 2.05, 31.9], [4.05, 4.35, 31.54], [1.26, 3.59, 30.67], [5.03, 2.13, 30.3], [5.08, 5.13, 29.41], [3.2, 3.6, 29.08], [0.39, 2.84, 28.17], [4.15, 1.38, 27.81], [4.25, 4.38, 26.92], [2.25, 2.93, 26.55], [5.25, 2.21, 25.64], [0.41, 4.44, 25.19], [3.38, 3.69, 24.51], [4.32, 6.0, 23.89], [4.36, 1.58, 23.31], [5.62, 3.47, 22.11], [3.09, 3.45, 22.04], [5.17, 5.14, 36.23], [0.01, 8.74, 35.69], [3.9, 7.23, 35.27], [1.13, 6.52, 34.51], [2.01, 8.84, 33.88], [4.97, 8.06, 33.17], [3.06, 6.56, 32.83], [0.32, 5.8, 31.9], [1.18, 8.1, 31.54], [4.13, 7.35, 30.67], [2.16, 5.89, 30.3], [2.22, 8.89, 29.41], [0.34, 7.36, 29.08], [3.26, 6.6, 28.17], [1.29, 5.14, 27.81], [1.39, 8.13, 26.95], [5.13, 6.67, 26.59], [2.39, 5.9, 25.61], [3.29, 8.16, 25.31], [0.54, 7.42, 24.65], [1.43, 9.66, 23.81], [1.5, 5.23, 23.06], [2.66, 7.45, 22.43], [0.23, 7.38, 22.32], [2.3, 8.9, 36.23], [2.88, 12.49, 35.69], [1.04, 10.98, 35.27], [4.0, 10.28, 34.51], [4.88, 12.59, 33.88], [2.11, 11.82, 33.17], [0.19, 10.32, 32.83], [3.18, 9.56, 31.9], [4.05, 11.86, 31.54], [1.26, 11.11, 30.67], [5.03, 9.64, 30.3], [5.08, 12.64, 29.41], [3.2, 11.11, 29.08], [0.39, 10.36, 28.17], [4.15, 8.89, 27.81], [4.25, 11.89, 26.92], [2.25, 10.44, 26.55], [5.26, 9.72, 25.65], [0.4, 11.95, 25.2], [3.39, 11.21, 24.52], [4.31, 13.51, 23.89], [4.38, 9.09, 23.31], [5.6, 10.99, 22.11], [3.06, 10.94, 22.06], [5.17, 12.66, 36.23], [0.01, 1.23, 35.69], [3.9, 14.74, 35.27], [1.13, 14.03, 34.51], [2.01, 1.33, 33.88], [4.97, 0.55, 33.17], [3.06, 14.08, 32.83], [0.32, 13.32, 31.9], [1.18, 0.59, 31.54], [4.13, 14.86, 30.67], [2.16, 13.4, 30.3], [2.22, 1.37, 29.41], [0.34, 14.87, 29.08], [3.26, 14.11, 28.17], [1.29, 12.65, 27.81], [1.38, 0.62, 26.95], [5.13, 14.19, 26.58], [2.39, 13.42, 25.61], [3.28, 0.65, 25.31], [0.54, 14.93, 24.64], [1.43, 2.15, 23.8], [1.48, 12.74, 23.06], [2.65, 14.95, 22.47], [0.22, 14.89, 22.29]], "largest_force_eV_per_A": 0.046}, "run_times": ["structure search with the learned potential PET-MAD and D3 (224 atoms): 422 s on 16 vCPUs (AMD EPYC).", "r²SCAN+rVV10 relaxation of a slab in our DFT code, 3 runs (96 to 224 atoms): 317 to 2,021 s each on 16 vCPUs (AMD EPYC, Intel Xeon).", "r²SCAN+rVV10 single point of a slab in our DFT code, 3 runs (96 to 224 atoms): 77 to 823 s each on 16 vCPUs (AMD EPYC, Intel Xeon)."]}